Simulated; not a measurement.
{"material": "amorphous SiO₂/largely crystalline HfO₂ with an oxide layer of 75% Tc and 25% B", "family": "dipole layers between amorphous silica and largely crystalline hafnia", "design": {"dopant": "B", "codopant": "Tc", "share": 75}, "added_cations_1e14_per_cm2": {"B": 1.81, "Tc": 5.44}, "method": "Learned potentials made this structure. NEP89 quenched the two films, and PET-MAD relaxed them, and then, with every mass set to 25 u, melted the middle of the stack at 5000 K, held it at 3200 K for 4.5 ps, cooled it to 1400 K in 9 ps and then to 100 K, and relaxed it. r²SCAN at 500 eV (PAW, Γ point, dipole correction) then relaxed it for up to 12 steps, towards 0.12 eV/Å. Atoms tagged 0 stayed where the potentials put them, and those tagged 2 moved as one body. The undoped stacks' and crystalline oxides' values were calculated beforehand in the DFT code, with the same PAW files. A threshold shift is the vacuum step of a blank, which is the same stack with a layer of HfO₂, less this stack's. In trials with Tc alone, no chain of bonds joined the silica to the hafnia in 8 of 11 cells. The shift of such a cell is that of two separate faces with the oxide between them, and not of a bonded gate stack.", "check_against_measurements": "This method missed its check: for six elements, differences between mean shifts were 0.32 V off, where 0.25 was allowed and predicting no change gives 0.44. That supports a large change's direction, and not its size. The other quantities are unchecked. No measured shift was compared for B. No measured shift was compared for Tc.", "limits": "There is no silicon channel, gate metal or fixed charge, and the layer was put at the interface by hand. The potentials have no explicit long-range electrostatics. PET-MAD's energies favour large dipoles more than r²SCAN's do, so it probably exaggerates differences between layers. The slab's free faces can set its gap. The melt's height is fixed by an assumed volume for each oxide, which the added thickness mostly repeats.", "note": "This is one small glass. Its step scatters from glass to glass by 0.6 to 1.2 V, depending on the layer, so only the mean of many is a prediction. A state's shares are as the DFT code divides it among the atoms, and another division would give other shares.", "zero_of_the_shifts": "The blank only adds HfO₂ to HfO₂, which should shift nothing, yet its vacuum step lies 0.26 ± 0.05 V from that of the stack with no layer, for an unknown cause. So the zero of these shifts is unsure by about that much, and those from the blank were mostly more negative than the measured ones.", "r2SCAN": {"vacuum_step_hafnia_less_silica_eV": -1.163, "slab_gap_eV": 1.003, "highest_filled_state_shares": {"O": 0.95, "Si": 0.0, "Hf": 0.05, "B": 0.0, "Tc": 0.0}, "lowest_empty_state_shares": {"O": 0.49, "Si": 0.0, "Hf": 0.0, "B": 0.01, "Tc": 0.49}, "threshold_shift_V": 0.108, "largest_force_left_eV_per_angstrom": 0.111, "dopants": {"B": {"effective_coordination_number": 2.96, "oxygen_bond_angstrom": 1.364, "share_of_its_oxygens_on_Si": 0.0, "share_of_its_oxygens_on_Hf": 0.67}, "Tc": {"effective_coordination_number": 3.82, "oxygen_bond_angstrom": 1.713, "share_of_its_oxygens_on_Si": 0.0, "share_of_its_oxygens_on_Hf": 0.38}}, "Si_O_Si_bridges": 48, "oxygens_on_one_Si": 0, "O_O_bonds": 0}, "structure_from_the_learned_potentials": {"cell_angstrom": [10.5, 10.5, 32.0], "elements": "O Si O O O Si Si Si Si O O Si O O Si O O Si O O O Si O O O O O Si Si Si O O O O O Si O Si O Si O O O Si Si O O O Si Si O O Si O Si O O O O O O Si O O Si O O O O O O Si Hf O O Hf O Hf O Hf O O Hf O Hf O O O O O Hf Hf Hf O O Hf O O O Hf O Hf O Hf O O O O Hf Hf Hf Hf O Hf O O O Hf O O O O O Hf O Hf O O O O Hf O O O O Hf O O O O O Hf O O B Tc O Tc O O O O O O O B O Tc O O Tc O Tc O O O O O O O O O O Tc O O", "tags": "00010110100001111010110111100011010001011100000110011110100001100101011122221121112222111111222122112222111122111222211221212211111221112122221111111111111111111111111111111111", "positions_angstrom": [[9.705, 2.914, 5.483], [5.353, 4.503, 6.894], [2.316, 9.972, 6.008], [6.148, 3.692, 10.785], [0.91, 6.389, 7.823], [9.209, 6.255, 12.016], [5.254, 10.439, 11.887], [0.956, 6.766, 6.224], [1.624, 7.03, 11.841], [6.154, 0.969, 8.089], [7.594, 1.298, 5.921], [10.492, 2.656, 8.633], [0.578, 3.699, 7.538], [7.636, 8.632, 10.473], [4.944, 2.653, 11.083], [1.533, 7.248, 10.231], [2.191, 10.086, 10.387], [9.18, 1.547, 6.26], [5.283, 10.076, 10.294], [6.654, 5.392, 6.514], [1.08, 3.663, 11.866], [2.282, 9.904, 12.002], [1.204, 1.643, 9.011], [0.97, 0.193, 12.594], [8.134, 7.318, 12.684], [5.608, 1.523, 12.043], [9.108, 4.629, 12.223], [7.882, 5.614, 7.52], [3.874, 9.891, 6.544], [2.011, 6.292, 9.009], [0.179, 6.713, 12.478], [6.403, 6.281, 10.15], [5.508, 2.968, 6.377], [2.608, 5.784, 12.139], [10.183, 0.298, 5.91], [0.75, 9.684, 6.473], [4.953, 0.424, 5.842], [7.733, 7.177, 9.784], [9.308, 1.839, 7.858], [2.416, 4.394, 11.316], [10.134, 0.071, 10.344], [3.668, 3.449, 11.662], [0.666, 5.363, 5.401], [6.073, 1.426, 6.524], [3.725, 6.947, 6.706], [9.153, 5.271, 6.675], [5.13, 4.514, 8.515], [2.249, 4.827, 9.732], [10.004, 3.421, 11.563], [10.303, 4.247, 6.216], [4.221, 5.457, 6.249], [9.88, 3.358, 9.948], [0.984, 0.088, 9.426], [8.884, 9.894, 12.503], [6.315, 4.749, 9.602], [3.804, 10.355, 8.108], [9.56, 1.975, 12.163], [2.442, 7.147, 5.77], [4.506, 8.368, 6.469], [0.769, 9.697, 8.106], [0.193, 8.203, 6.007], [7.738, 8.813, 12.1], [6.316, 9.436, 12.604], [7.91, 7.113, 8.17], [4.909, 0.551, 9.058], [2.19, 8.372, 12.49], [7.689, 4.542, 8.741], [4.387, 1.927, 9.738], [3.37, 6.848, 8.303], [3.748, 10.353, 12.484], [9.056, 6.472, 10.415], [9.984, 0.427, 11.921], [0.941, 6.389, 26.16], [0.933, 2.387, 24.592], [0.941, 4.912, 24.776], [4.439, 1.135, 26.173], [9.621, 8.888, 22.913], [2.511, 10.022, 21.319], [2.691, 5.238, 26.593], [1.102, 2.444, 22.435], [0.596, 0.607, 21.774], [2.589, 0.457, 19.577], [6.188, 3.798, 25.066], [6.191, 10.487, 26.599], [0.937, 1.132, 26.172], [7.937, 10.166, 24.778], [5.988, 1.202, 22.365], [2.701, 3.613, 23.011], [6.252, 3.612, 22.969], [2.822, 3.346, 18.31], [1.485, 1.89, 18.893], [4.46, 2.608, 22.431], [7.94, 6.388, 26.163], [4.436, 7.636, 24.585], [0.939, 10.167, 24.771], [7.805, 2.449, 22.414], [2.688, 2.429, 26.547], [7.934, 2.388, 24.587], [2.265, 4.947, 16.066], [9.713, 9.817, 21.097], [6.192, 7.678, 26.54], [7.938, 1.137, 26.171], [4.44, 10.163, 24.784], [2.689, 3.797, 25.071], [8.232, 0.686, 21.39], [7.793, 4.302, 17.889], [2.655, 8.533, 22.912], [2.984, 1.151, 22.36], [6.189, 9.05, 25.068], [9.688, 9.053, 25.057], [3.809, 3.617, 16.657], [2.78, 4.888, 20.461], [2.185, 0.033, 15.05], [4.44, 6.383, 26.168], [2.683, 7.681, 26.538], [9.682, 2.433, 26.549], [7.935, 7.638, 24.578], [0.742, 7.264, 22.465], [3.882, 6.469, 20.906], [9.69, 5.243, 26.59], [4.438, 4.912, 24.777], [10.479, 9.389, 17.112], [9.69, 7.684, 26.528], [4.553, 7.571, 22.357], [4.436, 2.384, 24.588], [2.688, 9.049, 25.063], [2.292, 7.744, 16.533], [7.821, 5.39, 15.144], [9.696, 3.14, 22.862], [6.249, 8.934, 22.942], [7.847, 7.335, 22.555], [9.69, 10.489, 26.588], [6.189, 5.237, 26.591], [9.358, 8.785, 19.069], [9.862, 0.623, 15.0], [6.324, 10.113, 21.244], [2.684, 10.486, 26.592], [6.175, 6.392, 22.436], [7.939, 4.916, 24.775], [0.941, 7.638, 24.574], [6.186, 2.429, 26.542], [9.687, 3.8, 25.072], [4.24, 3.61, 20.785], [10.416, 0.305, 19.113], [2.385, 1.184, 15.866], [1.625, 6.278, 17.038], [5.057, 5.107, 16.044], [5.938, 1.113, 17.987], [5.5, 2.736, 17.475], [0.235, 8.615, 14.568], [7.738, 7.922, 17.127], [9.488, 6.315, 22.376], [10.089, 2.912, 18.474], [1.366, 3.119, 20.554], [6.303, 9.179, 19.024], [10.104, 9.746, 18.379], [6.374, 3.069, 14.659], [0.481, 9.987, 15.471], [1.486, 1.248, 16.875], [8.037, 3.35, 20.522], [6.308, 4.756, 14.758], [7.097, 6.557, 19.354], [7.586, 8.053, 18.789], [7.565, 0.836, 17.621], [4.949, 0.067, 17.123], [3.326, 2.082, 15.537], [10.457, 6.358, 16.887], [4.452, 9.271, 21.129], [2.078, 5.941, 18.69], [9.655, 5.452, 19.525], [5.699, 1.049, 19.717], [1.561, 5.673, 21.789], [7.847, 8.613, 20.924], [8.893, 4.008, 19.118], [5.8, 5.374, 13.277], [0.929, 8.62, 20.931]]}, "structure_after_r2SCAN": {"cell_angstrom": [10.5, 10.5, 32.0], "elements": "O Si O O O Si Si Si Si O O Si O O Si O O Si O O O Si O O O O O Si Si Si O O O O O Si O Si O Si O O O Si Si O O O Si Si O O Si O Si O O O O O O Si O O Si O O O O O O Si Hf O O Hf O Hf O Hf O O Hf O Hf O O O O O Hf Hf Hf O O Hf O O O Hf O Hf O Hf O O O O Hf Hf Hf Hf O Hf O O O Hf O O O O O Hf O Hf O O O O Hf O O O O Hf O O O O O Hf O O B Tc O Tc O O O O O O O B O Tc O O Tc O Tc O O O O O O O O O O Tc O O", "tags": "00010110100001111010110111100011010001011100000110011110100001100101011122221121112222111111222122112222111122111222211221212211111221112122221111111111111111111111111111111111", "positions_angstrom": [[9.705, 2.914, 5.483], [5.353, 4.503, 6.894], [2.316, 9.972, 6.008], [6.153, 3.686, 10.779], [0.91, 6.389, 7.823], [9.208, 6.249, 12.021], [5.261, 10.438, 11.891], [0.956, 6.766, 6.224], [1.616, 7.035, 11.842], [6.154, 0.969, 8.089], [7.594, 1.298, 5.921], [10.492, 2.656, 8.633], [0.578, 3.699, 7.538], [7.654, 8.627, 10.481], [4.948, 2.656, 11.091], [1.525, 7.243, 10.231], [2.198, 10.086, 10.391], [9.18, 1.547, 6.26], [5.293, 10.081, 10.297], [6.654, 5.392, 6.514], [1.093, 3.643, 11.855], [2.287, 9.903, 12.008], [1.204, 1.643, 9.011], [0.994, 0.195, 12.623], [8.12, 7.303, 12.69], [5.599, 1.526, 12.062], [9.137, 4.624, 12.231], [7.882, 5.614, 7.52], [3.874, 9.891, 6.544], [2.011, 6.292, 9.009], [0.166, 6.745, 12.483], [6.41, 6.276, 10.157], [5.508, 2.968, 6.377], [2.591, 5.782, 12.144], [10.183, 0.298, 5.91], [0.75, 9.684, 6.473], [4.953, 0.424, 5.842], [7.74, 7.174, 9.786], [9.308, 1.839, 7.858], [2.418, 4.395, 11.314], [10.15, 0.065, 10.365], [3.681, 3.466, 11.662], [0.666, 5.363, 5.401], [6.073, 1.426, 6.524], [3.725, 6.947, 6.706], [9.153, 5.271, 6.675], [5.13, 4.514, 8.515], [2.249, 4.828, 9.732], [10.014, 3.405, 11.57], [10.303, 4.247, 6.216], [4.221, 5.457, 6.249], [9.879, 3.349, 9.953], [0.987, 0.086, 9.432], [8.914, 9.872, 12.524], [6.316, 4.745, 9.6], [3.804, 10.355, 8.108], [9.577, 1.963, 12.183], [2.442, 7.147, 5.77], [4.506, 8.368, 6.469], [0.769, 9.697, 8.106], [0.193, 8.203, 6.007], [7.754, 8.809, 12.108], [6.332, 9.442, 12.604], [7.91, 7.113, 8.17], [4.909, 0.551, 9.058], [2.187, 8.372, 12.493], [7.689, 4.542, 8.741], [4.387, 1.919, 9.752], [3.37, 6.848, 8.303], [3.758, 10.342, 12.493], [9.056, 6.459, 10.42], [10.012, 0.413, 11.949], [1.278, 5.616, 26.773], [1.27, 1.614, 25.205], [1.278, 4.139, 25.39], [4.776, 0.362, 26.786], [9.945, 8.153, 23.502], [2.856, 9.299, 21.888], [3.028, 4.466, 27.206], [1.434, 1.675, 23.078], [0.941, -0.15, 22.407], [2.923, -0.134, 20.187], [6.525, 3.025, 25.679], [6.528, 9.714, 27.212], [1.274, 0.359, 26.785], [8.274, 9.393, 25.391], [6.312, 0.451, 22.955], [3.035, 2.858, 23.613], [6.594, 2.848, 23.569], [3.037, 2.89, 18.969], [1.806, 1.292, 19.541], [4.794, 1.859, 23.046], [8.276, 5.615, 26.776], [4.772, 6.863, 25.198], [1.276, 9.394, 25.384], [8.144, 1.698, 23.035], [3.025, 1.656, 27.16], [8.271, 1.616, 25.2], [2.87, 4.886, 16.913], [10.062, 9.092, 21.687], [6.528, 6.905, 27.153], [8.275, 0.364, 26.784], [4.777, 9.39, 25.397], [3.026, 3.024, 25.684], [8.561, -0.053, 21.998], [8.04, 3.62, 18.52], [2.988, 7.81, 23.502], [3.322, 0.395, 22.97], [6.526, 8.277, 25.681], [10.025, 8.28, 25.67], [4.112, 3.244, 17.356], [3.119, 4.157, 21.118], [2.273, -0.051, 15.308], [4.776, 5.61, 26.781], [3.02, 6.908, 27.151], [10.018, 1.66, 27.162], [8.272, 6.865, 25.191], [1.086, 6.556, 23.075], [4.272, 5.711, 21.482], [10.027, 4.47, 27.204], [4.775, 4.139, 25.39], [10.329, 9.266, 17.557], [10.026, 6.911, 27.141], [4.891, 6.828, 22.956], [4.772, 1.612, 25.2], [3.024, 8.276, 25.676], [2.339, 7.582, 17.711], [8.267, 4.992, 15.59], [10.027, 2.375, 23.488], [6.594, 8.194, 23.528], [8.202, 6.594, 23.154], [10.027, 9.716, 27.201], [6.526, 4.464, 27.204], [9.62, 8.29, 19.593], [10.007, 0.272, 15.312], [6.658, 9.376, 21.851], [3.021, 9.714, 27.204], [6.521, 5.666, 23.048], [8.275, 4.143, 25.388], [1.278, 6.865, 25.187], [6.523, 1.656, 27.155], [10.024, 3.027, 25.685], [4.552, 2.834, 21.386], [10.746, -0.237, 19.736], [2.583, 0.857, 16.317], [1.899, 5.965, 17.93], [5.592, 4.353, 16.528], [6.112, 0.466, 18.56], [5.65, 2.116, 18.157], [0.678, 8.363, 15.2], [8.122, 7.16, 17.753], [9.843, 5.584, 22.971], [10.413, 2.334, 19.012], [1.638, 2.408, 21.202], [6.591, 8.483, 19.551], [10.263, 9.331, 18.92], [7.292, 2.42, 15.319], [0.653, 9.81, 16.017], [1.741, 0.615, 17.388], [8.414, 2.62, 21.118], [6.897, 4.062, 15.285], [7.373, 5.875, 19.965], [7.883, 7.363, 19.393], [7.694, 0.207, 18.038], [5.052, -0.544, 17.745], [3.475, 1.841, 16.18], [10.774, 5.802, 17.566], [4.789, 8.528, 21.707], [2.2, 5.458, 19.556], [9.891, 4.824, 20.136], [6.04, 0.324, 20.294], [1.962, 4.974, 22.482], [8.194, 7.866, 21.483], [9.188, 3.356, 19.712], [6.284, 4.458, 13.764], [1.261, 7.899, 21.5]]}, "run_times": ["melt and quench of 2 cells with the learned potential PET-MAD, 64 runs (176 atoms): 3,810 to 7,221 s each on 4 vCPUs (AMD EPYC).", "r²SCAN relaxation, 127 runs (176 atoms): 197 to 989 s each on 16 vCPUs (AMD EPYC, Intel Xeon).", "HSE06 single point, 3 runs (176 atoms): 1,290 to 1,454 s each on 16 vCPUs (AMD EPYC, Intel Xeon)."]}